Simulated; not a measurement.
{"series": "H₂ molecules in amorphous In–Ga–Zn oxides with Ga:Zn = 2:1", "what_changes": "In's share of the cations, and the rate of cooling where the members' names differ in it", "about": "These values are gathered from the members' own records, and the series may have further members that aren't given here. A pair of members is compared in the methods that have both. The methods disagree on it if two put it in opposite orders, each by more than any stated margin, and it's otherwise too close to tell if one is within that margin. Signs are counted likewise. A percentage is null where the mean size is within the margin. Agreement between methods doesn't show that they're right.", "quantities": [{"quantity": "the mean over sites of the formation energy at charge 0, where H₂ stays whole, in eV", "methods_and_checks": ["Plane-wave PAW DFT, in periodic amorphous cells of about 72 metal atoms that a learned potential quenched and r²SCAN relaxed. r²SCAN found the structures, and the hybrids are single points there. DD-PBE0 has 1/ε∞ of exact exchange, and HISS is a double range-separated hybrid. \"HSE06, relaxed\" is no single point, but has each structure converged again in HSE06. At each charge DFT relaxed starting structures about the site, and for a full shell that stayed there a learned potential proposed more. The lowest form at the site was taken, which needn't be the lowest in the cell. Where hops were searched, it then settled, step by step, into any lower minimum that it reaches with its electrons kept, either over less than 0.2 eV or, if that minimum is no hop away, by a way no higher than its lowest hop. Values are for the settled form unless they say otherwise. Only intact H₂ was searched, and a split pair may lie lower. Its turning is treated as a harmonic vibration, which is crude in a wide void. A formation energy has the Fermi level at the conduction edge, counts O from ½O₂ and H from ½H₂ at rest, and has Kumagai and Oba's correction for a charge's images. A level (q/q′) is the Fermi level at which those charges tie. Levels are counted from the same method's conduction edge in the perfect cell, with its atoms at rest, so a negative one is in the gap and a positive one in the band. A site that has no such form, as one that traps nothing, has no value. Two sites of a cell that give the same values, as where they lead to one form, count once. The methods share their sites, so they can agree on a difference that is only the sites' scatter, and the margin is only about one standard error of a difference. From each method's conduction edge, 29 levels lay on average 0.57 eV higher in r²SCAN than in the RPA with G₀W₀'s edge, and 0.40 higher in HSE06 (19 and 14% of G₀W₀'s gap). DD-PBE0's and HISS's differed from the RPA's by 2 and 5% of it (root mean squares), though their gaps are 17% wider. In a larger sample r²SCAN's offset from the RPA was about 60% greater in Ga₂O₃ than in In-rich films, and HSE06's 35% (from seven and eight levels), so both probably understate a fall in levels with Ga. Shallow forms may ionise in a larger cell, and are commonest in films with little Ga. We found no measured energy of H₂ in such a film, so that is unchecked. In crystalline ZnO, r²SCAN's harmonic H–H stretch was 1.4% under the one that measured lines imply."], "members": [{"member": "In:Ga:Zn = 0:2:1, cooled at 10 K/ps", "note": "Over 8 of 8 sites, with a standard error of about 0.03.", "r²SCAN": 0.04, "HSE06": 0.14, "DD-PBE0": 0.12, "HISS": 0.08, "HSE06, relaxed": 0.14}, {"member": "In:Ga:Zn = 1:2:1, cooled at 10 K/ps", "note": "Over 8 of 8 sites, with a standard error of about 0.03.", "r²SCAN": 0.1, "HSE06": 0.21, "DD-PBE0": 0.19, "HISS": 0.15, "HSE06, relaxed": 0.21}, {"member": "In:Ga:Zn = 2:2:1, cooled at 10 K/ps", "note": "Over 8 of 8 sites, with a standard error of about 0.04.", "r²SCAN": 0.09, "HSE06": 0.21, "DD-PBE0": 0.19, "HISS": 0.16, "HSE06, relaxed": 0.21}, {"member": "In:Ga:Zn = 3:2:1, cooled at 10 K/ps", "note": "Over 8 of 8 sites, with a standard error of about 0.04.", "r²SCAN": 0.18, "HSE06": 0.28, "DD-PBE0": 0.27, "HISS": 0.22, "HSE06, relaxed": 0.29}], "agreement": {"margin": 0.06, "all methods": {"on_each_member's_sign": {"agree": 3, "disagree": 0, "too_close_to_tell": 1}, "on_each_pair's_order": {"agree": 2, "disagree": 0, "too_close_to_tell": 4}}, "HSE06 against r²SCAN": {"on_each_member's_sign": {"agree": 3, "disagree": 0, "too_close_to_tell": 1}, "on_each_pair's_order": {"agree": 3, "disagree": 0, "too_close_to_tell": 3}, "mean_difference": 0.108, "mean_absolute_difference_as_percent_of_the_mean_size": 104.9, "mean_absolute_difference_in_changes_between_members_as_percent_of_their_mean_size": 16.3}, "DD-PBE0 against r²SCAN": {"on_each_member's_sign": {"agree": 3, "disagree": 0, "too_close_to_tell": 1}, "on_each_pair's_order": {"agree": 3, "disagree": 0, "too_close_to_tell": 3}, "mean_difference": 0.09, "mean_absolute_difference_as_percent_of_the_mean_size": 87.8, "mean_absolute_difference_in_changes_between_members_as_percent_of_their_mean_size": 14.0}, "HISS against r²SCAN": {"on_each_member's_sign": {"agree": 3, "disagree": 0, "too_close_to_tell": 1}, "on_each_pair's_order": {"agree": 2, "disagree": 0, "too_close_to_tell": 4}, "mean_difference": 0.05, "mean_absolute_difference_as_percent_of_the_mean_size": 48.8, "mean_absolute_difference_in_changes_between_members_as_percent_of_their_mean_size": 23.3}, "HSE06, relaxed against r²SCAN": {"on_each_member's_sign": {"agree": 3, "disagree": 0, "too_close_to_tell": 1}, "on_each_pair's_order": {"agree": 3, "disagree": 0, "too_close_to_tell": 3}, "mean_difference": 0.11, "mean_absolute_difference_as_percent_of_the_mean_size": 107.3, "mean_absolute_difference_in_changes_between_members_as_percent_of_their_mean_size": 14.0}}}, {"quantity": "the mean over sites of the barrier of the lowest hop found at charge 0 (H₂ moves to another place), in eV", "methods_and_checks": ["Plane-wave PAW DFT, in periodic amorphous cells of about 72 metal atoms that a learned potential quenched and r²SCAN relaxed. r²SCAN found the structures, and the hybrids are single points there. DD-PBE0 has 1/ε∞ of exact exchange, and HISS is a double range-separated hybrid. \"HSE06, relaxed\" is no single point, but has each structure converged again in HSE06. At each charge DFT relaxed starting structures about the site, and for a full shell that stayed there a learned potential proposed more. The lowest form at the site was taken, which needn't be the lowest in the cell. Where hops were searched, it then settled, step by step, into any lower minimum that it reaches with its electrons kept, either over less than 0.2 eV or, if that minimum is no hop away, by a way no higher than its lowest hop. Values are for the settled form unless they say otherwise. Only intact H₂ was searched, and a split pair may lie lower. Its turning is treated as a harmonic vibration, which is crude in a wide void. A hop moves an O or H by over 1.5 Å to another site, or changes what an H is bonded to. It keeps any trapped electrons at every minimum and saddle on its way, and in r²SCAN has a barrier back of at least 0.15 eV. Its barrier is r²SCAN's highest saddle over the start, with no zero-point energy or correction for images. Where it has several, those within 0.1 eV of that one were tested too, and some lower ones, as where its prefactor is large. Its rate adds the waiting time over any of them that lengthens the wait by a quarter or more in some method. An untested one may still be the slowest. A rate is along that one way, and counts no time in any minimum but the start. A hop's end may fall further. A single hop may be undone, so these aren't the activation energies of diffusion. A hop is a site's lowest of its sort in r²SCAN, even where the defect would sooner ionise. A site has no value where none of that sort was converged, and may have none where its search suggests a lower one, so those that have one needn't be typical. Nor has it one in a method in which the hop is shallow, with a filled level at its start or a counted saddle over the conduction edge or within 0.3 eV of it. Two sites of a cell that give the same values, as where they lead to one form, count once. The methods share their sites, so they can agree on a difference that is only the sites' scatter, and the margin is only about one standard error of a difference. Against the RPA at the same structures, 36 barriers of defects with H were on average 12% lower in r²SCAN, and 7 to 8% in HSE06 and DD-PBE0, while HISS's scattered by 12%. For 24 of bare vacancies, the root mean square difference was 5% in HSE06 and DD-PBE0, 10% in r²SCAN and 14% in HISS. Converged again in cells eight times as large, in r²SCAN at the lower cutoff, 61 barriers moved by 0.10 eV (root mean square; 12% of their mean), and most where the defect rearranges the film widely. Nine more had saddles whose filled level lay over r²SCAN's conduction edge or within 0.3 eV of it, and at least four of those ionised. Even with their electrons kept at the defect, the nine fell by 25% on average (17% in HSE06 at those structures), and two by over 75%. We found no measured barrier or rate that is known to be this defect's, so these values are unchecked. Models of films' anneals and transistors' drift that were built on like calculations have missed their tests against measurements."], "members": [{"member": "In:Ga:Zn = 0:2:1, cooled at 10 K/ps", "note": "Over 8 of 8 sites, with a standard error of about 0.14.", "r²SCAN": 0.73, "HSE06": 0.73, "DD-PBE0": 0.72, "HISS": 0.71, "HSE06, relaxed": 0.74}, {"member": "In:Ga:Zn = 1:2:1, cooled at 10 K/ps", "note": "Over 7 of 8 sites, with a standard error of about 0.17.", "r²SCAN": 0.96, "HSE06": 0.95, "DD-PBE0": 0.95, "HISS": 0.98, "HSE06, relaxed": 0.95}, {"member": "In:Ga:Zn = 2:2:1, cooled at 10 K/ps", "note": "Over 6 of 8 sites, with a standard error of about 0.05.", "r²SCAN": 0.62, "HSE06": 0.62, "DD-PBE0": 0.62, "HISS": 0.63, "HSE06, relaxed": 0.62}, {"member": "In:Ga:Zn = 3:2:1, cooled at 10 K/ps", "note": "Over 7 of 8 sites, with a standard error of about 0.16.", "r²SCAN": 0.94, "HSE06": 0.91, "DD-PBE0": 0.91, "HISS": 0.91, "HSE06, relaxed": 0.91}], "agreement": {"margin": 0.24, "all methods": {"on_each_member's_sign": {"agree": 4, "disagree": 0}, "on_each_pair's_order": {"agree": 2, "disagree": 0, "too_close_to_tell": 4}}, "HSE06 against r²SCAN": {"on_each_member's_sign": {"agree": 4, "disagree": 0}, "on_each_pair's_order": {"agree": 2, "disagree": 0, "too_close_to_tell": 4}, "mean_difference": -0.01, "mean_absolute_difference_as_percent_of_the_mean_size": 1.2, "mean_absolute_difference_in_changes_between_members_as_percent_of_their_mean_size": null}, "DD-PBE0 against r²SCAN": {"on_each_member's_sign": {"agree": 4, "disagree": 0}, "on_each_pair's_order": {"agree": 2, "disagree": 0, "too_close_to_tell": 4}, "mean_difference": -0.0125, "mean_absolute_difference_as_percent_of_the_mean_size": 1.5, "mean_absolute_difference_in_changes_between_members_as_percent_of_their_mean_size": null}, "HISS against r²SCAN": {"on_each_member's_sign": {"agree": 4, "disagree": 0}, "on_each_pair's_order": {"agree": 2, "disagree": 0, "too_close_to_tell": 4}, "mean_difference": -0.005, "mean_absolute_difference_as_percent_of_the_mean_size": 2.5, "mean_absolute_difference_in_changes_between_members_as_percent_of_their_mean_size": null}, "HSE06, relaxed against r²SCAN": {"on_each_member's_sign": {"agree": 4, "disagree": 0}, "on_each_pair's_order": {"agree": 2, "disagree": 0, "too_close_to_tell": 4}, "mean_difference": -0.0075, "mean_absolute_difference_as_percent_of_the_mean_size": 1.5, "mean_absolute_difference_in_changes_between_members_as_percent_of_their_mean_size": null}}}, {"quantity": "the mean over sites of log10 of the rate per second of the lowest hop found at charge 0 (H₂ moves to another place), at 400 °C", "methods_and_checks": ["Plane-wave PAW DFT, in periodic amorphous cells of about 72 metal atoms that a learned potential quenched and r²SCAN relaxed. r²SCAN found the structures, and the hybrids are single points there. DD-PBE0 has 1/ε∞ of exact exchange, and HISS is a double range-separated hybrid. \"HSE06, relaxed\" is no single point, but has each structure converged again in HSE06. At each charge DFT relaxed starting structures about the site, and for a full shell that stayed there a learned potential proposed more. The lowest form at the site was taken, which needn't be the lowest in the cell. Where hops were searched, it then settled, step by step, into any lower minimum that it reaches with its electrons kept, either over less than 0.2 eV or, if that minimum is no hop away, by a way no higher than its lowest hop. Values are for the settled form unless they say otherwise. Only intact H₂ was searched, and a split pair may lie lower. Its turning is treated as a harmonic vibration, which is crude in a wide void. A hop moves an O or H by over 1.5 Å to another site, or changes what an H is bonded to. It keeps any trapped electrons at every minimum and saddle on its way, and in r²SCAN has a barrier back of at least 0.15 eV. Its barrier is r²SCAN's highest saddle over the start, with no zero-point energy or correction for images. Where it has several, those within 0.1 eV of that one were tested too, and some lower ones, as where its prefactor is large. Its rate adds the waiting time over any of them that lengthens the wait by a quarter or more in some method. An untested one may still be the slowest. A rate is along that one way, and counts no time in any minimum but the start. A hop's end may fall further. A single hop may be undone, so these aren't the activation energies of diffusion. A hop is a site's lowest of its sort in r²SCAN, even where the defect would sooner ionise. A site has no value where none of that sort was converged, and may have none where its search suggests a lower one, so those that have one needn't be typical. Nor has it one in a method in which the hop is shallow, with a filled level at its start or a counted saddle over the conduction edge or within 0.3 eV of it. Rates are from harmonic transition-state theory with quantum modes and no thermal expansion, times Skodje and Truhlar's tunnelling factor for a parabolic barrier. A prefactor is one saddle's rate divided by exp(−barrier/kT), so it includes the zero-point energy, which the barrier leaves out. Every method's rate has r²SCAN's prefactor, in which any other mode within 15 cm⁻¹ of zero counts as 15. Two sites of a cell that give the same values, as where they lead to one form, count once. The methods share their sites, so they can agree on a difference that is only the sites' scatter, and the margin is only about one standard error of a difference. Against the RPA at the same structures, 36 barriers of defects with H were on average 12% lower in r²SCAN, and 7 to 8% in HSE06 and DD-PBE0, while HISS's scattered by 12%. For 24 of bare vacancies, the root mean square difference was 5% in HSE06 and DD-PBE0, 10% in r²SCAN and 14% in HISS. Converged again in cells eight times as large, in r²SCAN at the lower cutoff, 61 barriers moved by 0.10 eV (root mean square; 12% of their mean), and most where the defect rearranges the film widely. Nine more had saddles whose filled level lay over r²SCAN's conduction edge or within 0.3 eV of it, and at least four of those ionised. Even with their electrons kept at the defect, the nine fell by 25% on average (17% in HSE06 at those structures), and two by over 75%. We found no measured barrier or rate that is known to be this defect's, so these values are unchecked. Models of films' anneals and transistors' drift that were built on like calculations have missed their tests against measurements."], "members": [{"member": "In:Ga:Zn = 0:2:1, cooled at 10 K/ps", "note": "Over 8 of 8 sites, with a standard error of about 1.14.", "r²SCAN": 6.2, "HSE06": 6.2, "DD-PBE0": 6.3, "HISS": 6.4, "HSE06, relaxed": 6.2}, {"member": "In:Ga:Zn = 1:2:1, cooled at 10 K/ps", "note": "Over 7 of 8 sites, with a standard error of about 1.44.", "r²SCAN": 4.9, "HSE06": 4.9, "DD-PBE0": 4.9, "HISS": 4.7, "HSE06, relaxed": 4.9}, {"member": "In:Ga:Zn = 2:2:1, cooled at 10 K/ps", "note": "Over 6 of 8 sites, with a standard error of about 0.58.", "r²SCAN": 7.8, "HSE06": 7.9, "DD-PBE0": 7.9, "HISS": 7.8, "HSE06, relaxed": 7.9}, {"member": "In:Ga:Zn = 3:2:1, cooled at 10 K/ps", "note": "Over 6 of 8 sites, with a standard error of about 1.67.", "r²SCAN": 5.0, "HSE06": 5.2, "DD-PBE0": 5.2, "HISS": 5.2, "HSE06, relaxed": 5.2}], "agreement": {"margin": 2.36, "all methods": {"on_each_member's_sign": {"agree": 4, "disagree": 0}, "on_each_pair's_order": {"agree": 2, "disagree": 0, "too_close_to_tell": 4}}, "HSE06 against r²SCAN": {"on_each_member's_sign": {"agree": 4, "disagree": 0}, "on_each_pair's_order": {"agree": 2, "disagree": 0, "too_close_to_tell": 4}, "mean_difference": 0.075, "mean_absolute_difference_as_percent_of_the_mean_size": 1.3, "mean_absolute_difference_in_changes_between_members_as_percent_of_their_mean_size": null}, "DD-PBE0 against r²SCAN": {"on_each_member's_sign": {"agree": 4, "disagree": 0}, "on_each_pair's_order": {"agree": 2, "disagree": 0, "too_close_to_tell": 4}, "mean_difference": 0.1, "mean_absolute_difference_as_percent_of_the_mean_size": 1.7, "mean_absolute_difference_in_changes_between_members_as_percent_of_their_mean_size": null}, "HISS against r²SCAN": {"on_each_member's_sign": {"agree": 4, "disagree": 0}, "on_each_pair's_order": {"agree": 2, "disagree": 0, "too_close_to_tell": 4}, "mean_difference": 0.05, "mean_absolute_difference_as_percent_of_the_mean_size": 2.5, "mean_absolute_difference_in_changes_between_members_as_percent_of_their_mean_size": null}, "HSE06, relaxed against r²SCAN": {"on_each_member's_sign": {"agree": 4, "disagree": 0}, "on_each_pair's_order": {"agree": 2, "disagree": 0, "too_close_to_tell": 4}, "mean_difference": 0.075, "mean_absolute_difference_as_percent_of_the_mean_size": 1.3, "mean_absolute_difference_in_changes_between_members_as_percent_of_their_mean_size": null}}}, {"quantity": "the mean over sites of the barrier of the lowest hop found at charge 0 (from H₂ to one H on metal and a hydroxyl), in eV", "methods_and_checks": ["Plane-wave PAW DFT, in periodic amorphous cells of about 72 metal atoms that a learned potential quenched and r²SCAN relaxed. r²SCAN found the structures, and the hybrids are single points there. DD-PBE0 has 1/ε∞ of exact exchange, and HISS is a double range-separated hybrid. \"HSE06, relaxed\" is no single point, but has each structure converged again in HSE06. At each charge DFT relaxed starting structures about the site, and for a full shell that stayed there a learned potential proposed more. The lowest form at the site was taken, which needn't be the lowest in the cell. Where hops were searched, it then settled, step by step, into any lower minimum that it reaches with its electrons kept, either over less than 0.2 eV or, if that minimum is no hop away, by a way no higher than its lowest hop. Values are for the settled form unless they say otherwise. Only intact H₂ was searched, and a split pair may lie lower. Its turning is treated as a harmonic vibration, which is crude in a wide void. A hop moves an O or H by over 1.5 Å to another site, or changes what an H is bonded to. It keeps any trapped electrons at every minimum and saddle on its way, and in r²SCAN has a barrier back of at least 0.15 eV. Its barrier is r²SCAN's highest saddle over the start, with no zero-point energy or correction for images. Where it has several, those within 0.1 eV of that one were tested too, and some lower ones, as where its prefactor is large. Its rate adds the waiting time over any of them that lengthens the wait by a quarter or more in some method. An untested one may still be the slowest. A rate is along that one way, and counts no time in any minimum but the start. A hop's end may fall further. A single hop may be undone, so these aren't the activation energies of diffusion. A hop is a site's lowest of its sort in r²SCAN, even where the defect would sooner ionise. A site has no value where none of that sort was converged, and may have none where its search suggests a lower one, so those that have one needn't be typical. Nor has it one in a method in which the hop is shallow, with a filled level at its start or a counted saddle over the conduction edge or within 0.3 eV of it. Two sites of a cell that give the same values, as where they lead to one form, count once. The methods share their sites, so they can agree on a difference that is only the sites' scatter, and the margin is only about one standard error of a difference. Against the RPA at the same structures, 36 barriers of defects with H were on average 12% lower in r²SCAN, and 7 to 8% in HSE06 and DD-PBE0, while HISS's scattered by 12%. For 24 of bare vacancies, the root mean square difference was 5% in HSE06 and DD-PBE0, 10% in r²SCAN and 14% in HISS. Converged again in cells eight times as large, in r²SCAN at the lower cutoff, 61 barriers moved by 0.10 eV (root mean square; 12% of their mean), and most where the defect rearranges the film widely. Nine more had saddles whose filled level lay over r²SCAN's conduction edge or within 0.3 eV of it, and at least four of those ionised. Even with their electrons kept at the defect, the nine fell by 25% on average (17% in HSE06 at those structures), and two by over 75%. We found no measured barrier or rate that is known to be this defect's, so these values are unchecked. Models of films' anneals and transistors' drift that were built on like calculations have missed their tests against measurements."], "members": [{"member": "In:Ga:Zn = 0:2:1, cooled at 10 K/ps", "note": "Over 7 of 8 sites, with a standard error of about 0.09.", "r²SCAN": 0.73, "HSE06": 0.76, "DD-PBE0": 0.81, "HISS": 0.91, "HSE06, relaxed": 0.76}, {"member": "In:Ga:Zn = 1:2:1, cooled at 10 K/ps", "note": "Over 7 of 8 sites, with a standard error of about 0.09.", "r²SCAN": 0.55, "HSE06": 0.56, "DD-PBE0": 0.57, "HISS": 0.62, "HSE06, relaxed": 0.56}, {"member": "In:Ga:Zn = 2:2:1, cooled at 10 K/ps", "note": "Over 8 of 8 sites, with a standard error of about 0.11.", "r²SCAN": 0.68, "HSE06": 0.7, "DD-PBE0": 0.71, "HISS": 0.79, "HSE06, relaxed": 0.7}, {"member": "In:Ga:Zn = 3:2:1, cooled at 10 K/ps", "note": "Over 8 of 8 sites, with a standard error of about 0.06.", "r²SCAN": 0.56, "HSE06": 0.55, "DD-PBE0": 0.56, "HISS": 0.63, "HSE06, relaxed": 0.55}], "agreement": {"margin": 0.15, "all methods": {"on_each_member's_sign": {"agree": 4, "disagree": 0}, "on_each_pair's_order": {"agree": 2, "disagree": 0, "too_close_to_tell": 4}}, "HSE06 against r²SCAN": {"on_each_member's_sign": {"agree": 4, "disagree": 0}, "on_each_pair's_order": {"agree": 2, "disagree": 0, "too_close_to_tell": 4}, "mean_difference": 0.0125, "mean_absolute_difference_as_percent_of_the_mean_size": 2.8, "mean_absolute_difference_in_changes_between_members_as_percent_of_their_mean_size": null}, "DD-PBE0 against r²SCAN": {"on_each_member's_sign": {"agree": 4, "disagree": 0}, "on_each_pair's_order": {"agree": 2, "disagree": 0, "too_close_to_tell": 4}, "mean_difference": 0.0325, "mean_absolute_difference_as_percent_of_the_mean_size": 5.2, "mean_absolute_difference_in_changes_between_members_as_percent_of_their_mean_size": null}, "HISS against r²SCAN": {"on_each_member's_sign": {"agree": 4, "disagree": 0}, "on_each_pair's_order": {"agree": 2, "disagree": 0, "too_close_to_tell": 4}, "mean_difference": 0.107, "mean_absolute_difference_as_percent_of_the_mean_size": 17.1, "mean_absolute_difference_in_changes_between_members_as_percent_of_their_mean_size": null}, "HSE06, relaxed against r²SCAN": {"on_each_member's_sign": {"agree": 4, "disagree": 0}, "on_each_pair's_order": {"agree": 2, "disagree": 0, "too_close_to_tell": 4}, "mean_difference": 0.0125, "mean_absolute_difference_as_percent_of_the_mean_size": 2.8, "mean_absolute_difference_in_changes_between_members_as_percent_of_their_mean_size": null}}}, {"quantity": "the mean over sites of log10 of the rate per second of the lowest hop found at charge 0 (from H₂ to one H on metal and a hydroxyl), at 400 °C", "methods_and_checks": ["Plane-wave PAW DFT, in periodic amorphous cells of about 72 metal atoms that a learned potential quenched and r²SCAN relaxed. r²SCAN found the structures, and the hybrids are single points there. DD-PBE0 has 1/ε∞ of exact exchange, and HISS is a double range-separated hybrid. \"HSE06, relaxed\" is no single point, but has each structure converged again in HSE06. At each charge DFT relaxed starting structures about the site, and for a full shell that stayed there a learned potential proposed more. The lowest form at the site was taken, which needn't be the lowest in the cell. Where hops were searched, it then settled, step by step, into any lower minimum that it reaches with its electrons kept, either over less than 0.2 eV or, if that minimum is no hop away, by a way no higher than its lowest hop. Values are for the settled form unless they say otherwise. Only intact H₂ was searched, and a split pair may lie lower. Its turning is treated as a harmonic vibration, which is crude in a wide void. A hop moves an O or H by over 1.5 Å to another site, or changes what an H is bonded to. It keeps any trapped electrons at every minimum and saddle on its way, and in r²SCAN has a barrier back of at least 0.15 eV. Its barrier is r²SCAN's highest saddle over the start, with no zero-point energy or correction for images. Where it has several, those within 0.1 eV of that one were tested too, and some lower ones, as where its prefactor is large. Its rate adds the waiting time over any of them that lengthens the wait by a quarter or more in some method. An untested one may still be the slowest. A rate is along that one way, and counts no time in any minimum but the start. A hop's end may fall further. A single hop may be undone, so these aren't the activation energies of diffusion. A hop is a site's lowest of its sort in r²SCAN, even where the defect would sooner ionise. A site has no value where none of that sort was converged, and may have none where its search suggests a lower one, so those that have one needn't be typical. Nor has it one in a method in which the hop is shallow, with a filled level at its start or a counted saddle over the conduction edge or within 0.3 eV of it. Rates are from harmonic transition-state theory with quantum modes and no thermal expansion, times Skodje and Truhlar's tunnelling factor for a parabolic barrier. A prefactor is one saddle's rate divided by exp(−barrier/kT), so it includes the zero-point energy, which the barrier leaves out. Every method's rate has r²SCAN's prefactor, in which any other mode within 15 cm⁻¹ of zero counts as 15. Two sites of a cell that give the same values, as where they lead to one form, count once. The methods share their sites, so they can agree on a difference that is only the sites' scatter, and the margin is only about one standard error of a difference. Against the RPA at the same structures, 36 barriers of defects with H were on average 12% lower in r²SCAN, and 7 to 8% in HSE06 and DD-PBE0, while HISS's scattered by 12%. For 24 of bare vacancies, the root mean square difference was 5% in HSE06 and DD-PBE0, 10% in r²SCAN and 14% in HISS. Converged again in cells eight times as large, in r²SCAN at the lower cutoff, 61 barriers moved by 0.10 eV (root mean square; 12% of their mean), and most where the defect rearranges the film widely. Nine more had saddles whose filled level lay over r²SCAN's conduction edge or within 0.3 eV of it, and at least four of those ionised. Even with their electrons kept at the defect, the nine fell by 25% on average (17% in HSE06 at those structures), and two by over 75%. We found no measured barrier or rate that is known to be this defect's, so these values are unchecked. Models of films' anneals and transistors' drift that were built on like calculations have missed their tests against measurements."], "members": [{"member": "In:Ga:Zn = 0:2:1, cooled at 10 K/ps", "note": "Over 7 of 8 sites, with a standard error of about 0.71.", "r²SCAN": 6.7, "HSE06": 6.5, "DD-PBE0": 6.1, "HISS": 5.3, "HSE06, relaxed": 6.4}, {"member": "In:Ga:Zn = 1:2:1, cooled at 10 K/ps", "note": "Over 7 of 8 sites, with a standard error of about 0.66.", "r²SCAN": 7.9, "HSE06": 7.8, "DD-PBE0": 7.7, "HISS": 7.3, "HSE06, relaxed": 7.7}, {"member": "In:Ga:Zn = 2:2:1, cooled at 10 K/ps", "note": "Over 8 of 8 sites, with a standard error of about 0.76.", "r²SCAN": 7.3, "HSE06": 7.3, "DD-PBE0": 7.2, "HISS": 6.6, "HSE06, relaxed": 7.3}, {"member": "In:Ga:Zn = 3:2:1, cooled at 10 K/ps", "note": "Over 8 of 8 sites, with a standard error of about 0.47.", "r²SCAN": 8.3, "HSE06": 8.4, "DD-PBE0": 8.3, "HISS": 7.7, "HSE06, relaxed": 8.3}], "agreement": {"margin": 1.07, "all methods": {"on_each_member's_sign": {"agree": 4, "disagree": 0}, "on_each_pair's_order": {"agree": 2, "disagree": 0, "too_close_to_tell": 4}}, "HSE06 against r²SCAN": {"on_each_member's_sign": {"agree": 4, "disagree": 0}, "on_each_pair's_order": {"agree": 2, "disagree": 0, "too_close_to_tell": 4}, "mean_difference": -0.05, "mean_absolute_difference_as_percent_of_the_mean_size": 1.3, "mean_absolute_difference_in_changes_between_members_as_percent_of_their_mean_size": null}, "DD-PBE0 against r²SCAN": {"on_each_member's_sign": {"agree": 4, "disagree": 0}, "on_each_pair's_order": {"agree": 2, "disagree": 0, "too_close_to_tell": 4}, "mean_difference": -0.225, "mean_absolute_difference_as_percent_of_the_mean_size": 3.0, "mean_absolute_difference_in_changes_between_members_as_percent_of_their_mean_size": null}, "HISS against r²SCAN": {"on_each_member's_sign": {"agree": 4, "disagree": 0}, "on_each_pair's_order": {"agree": 2, "disagree": 0, "too_close_to_tell": 4}, "mean_difference": -0.825, "mean_absolute_difference_as_percent_of_the_mean_size": 10.9, "mean_absolute_difference_in_changes_between_members_as_percent_of_their_mean_size": null}, "HSE06, relaxed against r²SCAN": {"on_each_member's_sign": {"agree": 4, "disagree": 0}, "on_each_pair's_order": {"agree": 2, "disagree": 0, "too_close_to_tell": 4}, "mean_difference": -0.125, "mean_absolute_difference_as_percent_of_the_mean_size": 1.7, "mean_absolute_difference_in_changes_between_members_as_percent_of_their_mean_size": null}}}]}